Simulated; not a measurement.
{"formula": "YTaO4", "space_group": "P2/c", "property": "a calculation that gave no result", "of": {"calculation": "a search for hops in a learned potential", "settings": {"ion": "Y", "by": "interstitial"}}, "method": {"name": "a search for hops in a learned potential, for the crystal as relaxed in r²SCAN", "program": "UPET 0.3.1, and the DFT code"}, "notes": ["The remaining notes are on the crystal's structure and ground state.", "In a wide-gap oxide of Ti, V, Nb, Ta, Mo or W, the gap in r²SCAN is typically 0 to 15% below the measured edge of absorption, by our tests."], "structure": {"cell": {"a": 5.115, "b": 5.459, "c": 5.305, "beta": 96.47}, "sites": [["Y", "2e", 0, 0.2339, 0.25], ["Ta", "2f", 0.5, 0.6947, 0.25], ["O", "4g", 0.2513, 0.0841, 0.5994], ["O", "4g", 0.2683, 0.4367, 0.9925]], "relaxed_in": "r²SCAN", "starting_structure": "a measured one from the Crystallography Open Database"}, "ground_state": {"method": "r²SCAN", "program": "dft", "energy_above_hull_meV_per_atom": 0, "magnetic_order": "none"}, "notes_on_the_results": {"notes": ["No barrier is given for interstitial Y, since the search in the learned potential failed to reach the saddle of a hop that may decide the barrier, and a second search, in PET-OMat, gave no sound path either. So DFT had no sound path to calculate. The search ran in the learned potential PET-MAD, in a supercell of 48 atoms that repeats every 8.8 Å, with the crystal's lattice held. The interstitial and its saddles were then relaxed again in a cell of 288 atoms (15.6 Å), whose energies are given. The potential has no notion of charge. The interstitial is at (0.50, 0.18, 0.25), with 6 O at 2.18 to 2.34 Å, 2 more O at 2.68 Å and 4 Ta at 2.81 to 2.96 Å. Energies are counted from the interstitial's lowest form. The lowest hops are one in which 2 atoms move together, by 4.50 and 4.15 Å, with its saddle at 1.39 eV (2.63 in the smaller cell); one in which 2 atoms move together, by 2.58 and 2.57 Å, at 1.47 eV (2.71 in the smaller cell); one of 3.31 Å in the bc plane, at 1.53 eV in the smaller cell. A saddle that is given only for the smaller cell couldn't be followed into the larger. Of 14 candidate hops, 3 were followed to a saddle. As the potential relaxes them, without DFT, the hops that it followed to a saddle cross the crystal along a at 1.39 eV, which fails a check and may be far off. That figure doesn't count as a value. Halfway along, and roughly relaxed by the potential in the smaller cell, one hop whose saddle wasn't reached lies at 0.11 eV. The search broke down there, so that is no result. Its band had its highest image at 33.91 eV when given up, which is no result either. The search was then repeated with PET-OMat as the potential. As the potential relaxes them, without DFT, the hops that it followed to a saddle cross the crystal along c at 1.36 eV, which is at best an upper limit. That figure doesn't count as a value. Halfway along, and roughly relaxed by the potential in the smaller cell, one hop whose saddle wasn't reached lies at 0.31 eV. The search broke down there, so that is no result. Its band had its highest image at 58.67 eV when given up, which is no result either. Every barrier, place, length and energy here, but the perfect crystal's, comes from structures that the learned potential relaxed and DFT didn't. Fixed settings of the search for hops, unless a run says otherwise: BFGS relaxes the defect's forms to 0.015 eV/Å or for 150 steps, whichever comes first. A band starts with 5 to 9 images between its ends, and has springs of 1 eV/Å² and the improved tangent. FIRE moves it to 0.3 eV/Å or for 25 steps, and then, with its top image climbing and looser limits for the others, to 0.04 eV/Å or for 80 steps. A band that passes a resting place is split there. A top image that hasn't settled is then moved on its own, by BFGS. A hop is given up if its ends relax to other places, if over 0.12 eV/Å is left on its top image, or if an atom jumps over 2.2 Å between images. In a larger cell BFGS relaxes each form and saddle to 0.01 eV/Å or for 110 steps, with a saddle kept from moving along its band. Any band still running 120 minutes into the search is stopped, and so is any relaxation at 180 minutes. Within one search, any second potential only recalculates the energies, with no atom moved, and its figures aren't given here."]}, "run_times": {"this_calculation": ["The learned potential PET-MAD, relaxations and nudged elastic bands for an interstitial's hops (49 atoms, at least 3 paths, minima and saddles relaxed again with 289 atoms): 63 min on 16 vCPUs (AMD EPYC).", "The learned potential PET-OMat, relaxations and nudged elastic bands for an interstitial's hops (49 atoms, at least 3 paths, minima and saddles relaxed again with 289 atoms): 31 min on 16 vCPUs (AMD EPYC).", "Together these used 25 vCPU-hours."]}}